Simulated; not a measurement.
{"formula": "Tl2Rh2USe6", "space_group": "C2/m", "property": "Bader charges", "method": {"name": "r²SCAN+rVV10, with Bader's analysis of the density", "program": "our DFT code", "known_error": "In our tests on over 100 crystals, our DFT code's and VASP's mean charges of an element differed by 0.01 e in the median, and by about 0.3 e at most, in perchlorates, where our DFT code's match a calculation with all the electrons."}, "notes": ["A Bader charge is not an oxidation state: in a salt it's usually smaller, and in an alloy it also counts how the atoms share the space.", "Our own script averages the atoms' charges, and gives any maximum of the density on a bond between two like atoms of a non-metal or metalloid to those atoms.", "Electrons between the atoms, as in an electride, count as an atom's unless the density has a maximum there.", "The values leave out spin–orbit coupling.", "The remaining notes are on the crystal's structure and ground state.", "A partly filled 5f shell has several states in r²SCAN, and a calculation can end in one that is up to 0.1 eV per atom above the lowest, with another gap and another ranking of the magnetic orders.", "The ground state's moments on uranium are the spins alone, without the orbital moments that spin–orbit coupling brings. The real moments on uranium, and their order, may be quite different, or they may vanish.", "r²SCAN puts the filled 5f levels of uranium too high and the empty ones too low, which can close a gap, and then makes its magnetic order unreliable.", "r²SCAN+rVV10 can give a metal moments that are too large, or that the real one lacks, and can choose the wrong order."], "structure": {"cell": {"a": 6.355, "b": 11.102, "c": 8.121, "beta": 103.01}, "sites": [["Tl", "4g", 0, 0.1511, 0], ["Rh", "4h", 0, 0.3336, 0.5], ["U", "2c", 0, 0, 0.5], ["Se", "4i", 0.3175, 0, 0.3088], ["Se", "8j", 0.2378, 0.1835, 0.6909]], "relaxed_in": "r²SCAN+rVV10", "starting_structure": "a calculated one from the Alexandria database"}, "values": {"mean_charges_e": {"Tl": 0.54, "Rh": 0.31, "U": 1.91, "Se": -0.6}, "mean_basin_volumes_Å3": {"Tl": 30.8, "Rh": 15.5, "U": 20.0, "Se": 27.2}}, "ground_state": {"method": "r²SCAN+rVV10", "program": "our DFT code", "energy_above_hull_meV_per_atom": 36, "magnetic_order": "ferromagnetic"}, "notes_on_the_results": {"notes": ["The remaining notes are on the crystal's structure and ground state.", "Spin–orbit coupling takes the ground state's density of states at the Fermi level from 0.27 to 0.50 per eV per atom."]}, "run_times": {"this_property": ["Our DFT code, r²SCAN+rVV10 single point with Bader charges (11 atoms, 360 k-points, spin-polarised): 4.0 min on 16 vCPUs (Intel Xeon)."]}}